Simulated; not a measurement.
{"formula": "CdSb", "space_group": "Pbca", "property": "the elastic constants, and the bulk, shear and Young's moduli", "method": {"name": "small strains, starting from the crystal as relaxed in AM05", "program": "VASP 6.6.1", "run_in": "AM05", "as_run": ["VASP strained the relaxed crystal, in AM05."], "in_general": "The cell is strained slightly along each independent direction, its atoms are relaxed, and the elastic constants are read from the stresses, in the ground state's own method and magnetic order. The moduli are Hill's means for a dense polycrystal at 0 K. They say how a perfect crystal gives at first, and nothing of when it yields or breaks. Our DFT code, VASP or ABINIT gives the forces and stresses, and our own scripts fit the constants to them. Outside our DFT code they also relax the atoms, and they correct VASP's stress for its cutoff."}, "notes": ["VASP strained the relaxed crystal, in AM05."], "values": {"bulk_modulus_in_GPa": 45, "shear_modulus_in_GPa": 19, "Young's_modulus_in_GPa": 51}, "structure": {"cell": {"a": 6.464, "b": 8.248, "c": 8.59}, "sites": [["Cd", "8c", 0.0468, 0.118, 0.1335], ["Sb", "8c", 0.1386, 0.5758, 0.8962]], "relaxed_in": "AM05", "starting_structure": "a measured one from the Crystallography Open Database"}, "notes_on_the_results": {"notes": ["Elastic constants in GPa (atoms relaxed under strains of about 1%, x along a and y in the plane of a and b): C₁₁ = 66.7, C₁₂ = 34.0, C₁₃ = 28.1, C₂₂ = 78.3, C₂₃ = 31.4, C₃₃ = 71.0, C₄₄ = 13.4, C₅₅ = 24.3, C₆₆ = 21.0.", "A polycrystal, by Hill's mean: bulk modulus 44.6 GPa, shear modulus 19.5 GPa, Young's modulus 51.1 GPa, Poisson's ratio 0.31."]}, "run_times": {"this_calculation": ["The learned potential PET-OMat, finite-difference Hessian to precondition DFT's relaxation, 7 runs (16 atoms): 10 to 11 s each on 4 vCPUs (AMD EPYC), summing to 72 s.", "VASP, AM05 relaxation in a fixed cell for the elastic constants, 7 runs (16 atoms, 441 k-points): from 20 min (3 steps) to 51 min (4 steps) on 32 vCPUs, summing to 4.5 h.", "VASP, AM05 single point for the elastic constants (16 atoms, 441 k-points): 5.2 min on 32 vCPUs (AMD EPYC).", "Together these used 146 vCPU-hours."]}}